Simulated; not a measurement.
{"formula": "SrTiO3", "space_group": "P4mm", "property": "point defect", "of": {"defect": "Nb on Ti's site"}, "method": {"name": "DD-RSH-CAM supercell at one k-point, with the atoms held where r²SCAN left them after a search in PBEsol, and corrected for its size", "program": "VASP 6.6.1, with our DFT code for the band gap and the permittivities, and pydefect 0.10.1 for the correction", "known_error": "Seventeen donors' levels were 0.19 eV from measured ones on average, but the six deeper than 0.1 eV were 0.4 off and the worst 1.7."}, "notes": ["Charges from +1 to −1 were calculated, in a supercell of 60 atoms whose images lie 9.6 Å apart. There, at one mean-value k-point, away from Γ, VASP relaxed ten defect structures with PBEsol, and then, with r²SCAN, the best at each charge that the defect held. A relaxation stops, often at its first step in the second functional, once it is predicted to gain under 4 meV more in the first or 8 meV in the second, and that gain is counted. One that runs out of steps may have up to 50 meV left. The size correction (after Kumagai and Oba) uses a static permittivity taken as 109 to over 200 by axis. In our DFT code's perturbation theory with r²SCAN a polar vibration is imaginary, at 51i cm⁻¹, so the crystal has no static permittivity of its own, and that vibration is taken as real and very soft.", "Only the nearest neighbours are listed, so longer bonds may be left out.", "A shallow level's depth isn't the hybrid's own, since the model takes its mass and permittivity from the study in r²SCAN.", "The remaining notes are on the crystal's structure and ground state.", "The gap in r²SCAN is typically 20 to 30% too narrow, by our tests."], "caution": "Some of these results are doubtful; see the notes after them.", "structure": {"cell": {"a": 3.904, "c": 3.922}, "sites": [["Sr", "1a", 0, 0, 0], ["Ti", "1b", 0.5, 0.5, 0.4965], ["O", "1b", 0.5, 0.5, 0.0161], ["O", "2c", 0.5, 0, 0.516]], "relaxed_in": "r²SCAN", "starting_structure": "a calculated one from the Open Quantum Materials Database"}, "values": {"host_band_gap_eV": 4.32, "stable_charges": [1, 0], "transition_levels": [{"charges": "+1/0", "above_valence_band_eV": 4.32, "below_conduction_band_eV": 0.0, "kind": "shallow donor"}]}, "ground_state": {"method": "r²SCAN", "program": "our DFT code", "energy_above_hull_meV_per_atom": 0, "magnetic_order": "none"}, "notes_on_the_results": {"notes": ["By its imaginary polar vibration the perfect crystal would distort at 0 K, and these numbers are for the undistorted form.", "VASP then ran DD-RSH-CAM on two of the defect's structures and on the perfect cell, with the atoms held. Those are the states that were stable in r²SCAN or might become so, with any other spin that lay lowest in PBEsol but that neither of the two could hold, and the hybrid hasn't tested any other charge. The valence-band top is the perfect cell's highest level, moved by r²SCAN's step from its k-point to the true top, and the gap of 4.3 eV is DD-RSH-CAM's by our DFT code. DD-RSH-CAM's share of exact exchange falls from 100% at short range to 18% at long range, which is the inverse of the crystal's electronic permittivity, and is half way between at 0.3 Å. Where a band edge is made of d levels whose shell isn't full, DD-RSH-CAM's gap can be far too wide: by 1 to 3 eV in the monoxides from MnO to NiO (Liu et al., 2020, J. Phys.: Condens. Matter 32, 015502). In our tests it is 0.7 eV too wide in TiO₂, whose shell is empty, and in LiCoO₂, whose cobalt has no moment, it is 6.5 eV where HSE06 gives 4.2.", "As the Fermi level rises through the gap, the defect's charge goes from +1 to 0. (+1/0) is shallow: no deeper state of its electron was found, and a hydrogen-like model with a calculated band mass of 0.63 free-electron masses binds it by under 0.01 eV. No negative state was found to be stable in the gap.", "Counting from the valence-band top, the study from r²SCAN's energies, in HSE06's gap of 3.4 eV, has (+1/0) shallow, under 0.01 eV from the conduction-band bottom by a hydrogen-like model.", "At a charge of +1, it has 6 O at 1.98 Å, where Ti had 6 O at 1.88 to 2.04 Å.", "In DD-RSH-CAM some of the charge is in a band at a charge of 0, so that state is left out.", "Where Nb has a partly filled d or f shell, its levels are less sure, since its structures and spins come from semilocal functionals, and a hybrid too can misplace such a shell. At a charge of −1 the extra electrons spread widely from each of the search's usual starting structures that settled in PBEsol, whose conduction band lies too low. So four distorted starting structures were relaxed again at a k-point where that band lies 0.09 eV higher. None gave a settled structure with those electrons localised in the gap. A DX centre isn't ruled out.", "These further numbers aren't settled. A state at a charge of 0 isn't counted, since some of the charge is in a band. If it is counted, then by DD-RSH-CAM's own states, at +1 and 0, (+1/0) lies 0.14 eV below the conduction-band bottom. The energy of so spread an electron depends on the cell. At its one k-point, the perfect crystal's lowest empty level lies 0.31 eV above the conduction-band bottom, and the electron gains up to 0.36 eV by exchange with itself."]}, "run_times": {"this_property": ["Our DFT code, r²SCAN DFPT permittivity and Born charges with their ground state (5 atoms, 250 k-points, further k-points of its own for the field's response): 12 s on 4 vCPUs (AMD EPYC).", "Our DFT code, RPA@r²SCAN dielectric matrix at one q-point with its ground state (5 atoms, 8 k-points, 536 empty bands, 150 eV screening cutoff): 9 s on 4 vCPUs (AMD EPYC).", "Our DFT code, DD-RSH-CAM single point (5 atoms, 128 k-points): 12 s on 16 vCPUs (AMD EPYC).", "Our DFT code, DD-RSH-CAM's screened stand-in single point with band energies (5 atoms, 128 k-points, bands at 2 k-points): 14 s on 16 vCPUs (AMD EPYC).", "Our DFT code, r²SCAN single point, 2 runs (5 atoms): 5 s (128 k-points) and 13 s (588 k-points) on 4 vCPUs.", "Our DFT code, HSE06 single point with band energies (5 atoms, 128 k-points, bands at 2 k-points): 11 s on 16 vCPUs (AMD EPYC).", "Our DFT code, r²SCAN single point with band energies (5 atoms, 384 k-points, bands at 4 k-points): 6 s on 4 vCPUs (AMD EPYC).", "Our DFT code, r²SCAN DFPT Γ-point phonons, permittivity and Born charges with their ground state (5 atoms, 250 k-points, further k-points of its own for the field's response): 21 s on 4 vCPUs (AMD EPYC).", "pydefect, finite-size charge corrections, 13 runs: 2 to 4 s each on 4 vCPUs (AMD EPYC), summing to 35 s.", "Its runs, timed or not, include those on the perfect crystal, and the semilocal search for the defect's structures."]}}